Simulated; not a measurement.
{"formula": "Cr4ZnC2P", "space_group": "P-6m2", "property": "magnetocrystalline anisotropy and orbital moments", "method": {"name": "r²SCAN with spin–orbit coupling, in the projected form, by second variation, summed by tetrahedra", "program": "dft", "known_error": "On 20 ferromagnetic metals in our tests, given their measured structures and orders, it had the measured easy direction for 16 and the anisotropy constant within a factor of two for 10, but another order can reverse its sign. r²SCAN has no unique form for spins that can tilt. On 60 random magnets with small cells, in the DFT code but with smearing, older PAW data and coarser k-meshes, the spin–orbit part in its multicollinear form, which we trust less, differed from the projected form's by a median of 21%, and had the other sign for 6. In the projected form, second variation came within 10% of self-consistent runs for 56 of the 58 of those that had both."}, "notes": ["The anisotropy is for 0 K, and includes the dipolar energy. We haven't tested the orbital moments against measurements.", "The remaining notes are on the crystal's structure and ground state.", "r²SCAN puts the magnetic metals Cr, Fe and Co too low in energy beside many of their compounds, so one that has been made can seem unstable, most of all where that element is among its competing phases.", "r²SCAN can give a metal moments that are too large, or that the real one lacks, and can choose the wrong order."], "values": {"anisotropy_constant_MJ_per_m3": 0.78, "anisotropy_energy_meV_per_magnetic_atom": 0.11, "easy_axis": "c", "direction_is_clear_of_the_k_point_error": true, "orbital_moments_μB": {"spins along c": {"Cr1": -0.024, "Cr2": -0.011, "P": 0.004}, "spins along a": {"Cr1": -0.014, "Cr2": -0.014, "P": -0.001}}}, "structure": {"cell": {"a": 3.024, "c": 11.654}, "sites": [["Cr", "2g", 0, 0, 0.357], ["Cr", "2h", "1/3", "2/3", 0.1805], ["Zn", "1a", 0, 0, 0], ["C", "2i", "2/3", "1/3", 0.2632], ["P", "1d", "1/3", "2/3", 0.5]], "relaxed_in": "r²SCAN", "starting_structure": "a calculated one from the Open Quantum Materials Database"}, "ground_state": {"method": "r²SCAN", "program": "dft", "energy_above_hull_meV_per_atom": 93, "magnetic_order": "antiferromagnetic"}, "notes_on_the_results": {"notes": ["In the calculated order, spins are opposed in all of the Cr1–Cr2 pairs at 2.70 Å and in none of the Cr1–Cr1 pairs at 3.02 Å. An element's sites are numbered as they come in the structure. The real crystal's pattern can be another.", "Spin–orbit coupling is added to the collinear state by second variation. In r²SCAN the spin moments within atomic spheres are Cr1 ±1.90, Cr2 ±1.85, C ±0.04, P ±0.11 μB.", "The easy axis is c. Spins at right angles to it, along a, cost 0.113 meV per magnetic atom more, so K = 0.78 MJ/m³, to within about 0.24 from the k-points and how they are summed.", "In meV per magnetic atom, the energy along a less that along c is made of +0.111 from spin–orbit coupling in second variation with smearing, +0.070 from removing the smearing and −0.068 from the dipolar fields between the atoms (without a sample's shape). Half the change in each element's spin–orbit energy is Cr +0.108, Zn −0.004, C +0.000, P +0.008. That splits what two elements cause together equally between them, and would add up to the first part if second order were exact. The shares leave out what removing the smearing adds, so they are at best a rough guide to which element causes the anisotropy.", "Orbital moments are means over a site's atoms, projected on orthogonalised (Löwdin) atomic orbitals, in second variation, and positive where parallel to the atom's spin.", "The dipolar part is summed over the spin density of the run without spin–orbit coupling. It leaves out each atom's field on itself, taking an atom to be all the points that lie nearest to it. With touching spheres as the atoms, it would be −0.064 meV per magnetic atom, in place of −0.068.", "In its projected form, r²SCAN sees the spin density only along the direction that is being tested, so a tilt of the spins away from that direction has no exchange field.", "The finest k-mesh has 7,776 points. The directions' energies are summed on it by tetrahedra, which have no smearing but converge more slowly with the k-mesh. The density, the spin and orbital moments and the elements' shares have a Gaussian smearing of 0.1 eV. The PAW data and the cutoff, of 528 eV, are the defaults of the DFT code."]}, "run_times": {"this_property": ["r²SCAN single point (16 atoms, 288 k-points, spin-polarised): 36 s on 4 vCPUs (Intel Xeon).", "NumPy and SciPy, dipolar sum over the spin density: 9 s on 4 vCPUs (Intel Xeon).", "r²SCAN single point with force-theorem magnetic anisotropy, continued from the converged state, 3 runs (16 atoms, 288 k-points, spin-polarised): from 2.2 min to 12 min (7,776-point k-mesh for the non-self-consistent bands) on 4 vCPUs (Intel Xeon), summing to 22 min.", "Together these used 91 vCPU-minutes."]}}